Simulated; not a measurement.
{"material": "amorphous SiO₂/largely crystalline HfO₂ with an oxide layer of Po, at 10.9×10¹⁴ cations/cm²", "family": "thinner and thicker dipole layers between amorphous silica and largely crystalline hafnia", "design": {"dopant": "Po", "codopant": null, "share": 50, "cations": 12}, "added_cations_1e14_per_cm2": {"Po": 10.88}, "method": "Learned potentials made this structure. NEP89 quenched the two films, and PET-MAD relaxed them, and then, with every mass set to 25 u, melted the middle of the stack at 5000 K, held it at 3200 K for 4.5 ps, cooled it to 1400 K in 9 ps and then to 100 K, and relaxed it. r²SCAN at 500 eV (PAW, Γ point, dipole correction) then relaxed it for up to 12 steps, towards 0.12 eV/Å. Atoms tagged 0 stayed where the potentials put them, and those tagged 2 moved as one body. The undoped stacks' and crystalline oxides' values were calculated beforehand in the DFT code, with the same PAW files. A threshold shift is the vacuum step of a blank, which is the same stack with a layer of HfO₂, less this stack's. The blank's layer has as many cations as this one. What HSE06 adds to the blank is taken from a blank with eight. No cell was tested for whether bonds still join the silica to the hafnia.", "check_against_measurements": "At this dose the method failed its check. With La, Al and Y, mean shifts from the blank were 0.37 V off, where predicting no shift gives 0.29, though the three came out in the measured order. From the stack with no layer, which wasn't the check's zero, they were 0.20 V off. The measured values were interpolated or scaled from other doses, and the other elements and quantities are unchecked at this one. No measured shift was compared for Po.", "limits": "There is no silicon channel, gate metal or fixed charge, and the layer was put at the interface by hand. The potentials have no explicit long-range electrostatics. PET-MAD's energies favour large dipoles more than r²SCAN's do, so it probably exaggerates differences between layers. The slab's free faces can set its gap. The melt's height is fixed by an assumed volume for each oxide, which the added thickness mostly repeats.", "note": "This is one small glass. Its step scatters from glass to glass by 0.6 to 1.2 V, depending on the layer, so only the mean of many is a prediction. A state's shares are as the DFT code divides it among the atoms, and another division would give other shares.", "zero_of_the_shifts": "The blank only adds HfO₂ to HfO₂, which should shift nothing, yet its vacuum step lies 0.41 ± 0.05 V from that of the stack with no layer, for an unknown cause. So the zero of these shifts is unsure by about that much, and those from the blank were mostly more negative than the measured ones.", "threshold_shift_of_all_cells_V": {"mean": -0.994, "standard_error": 0.062, "cells": 125, "mean_from_the_stack_with_no_layer": -0.578}, "r2SCAN": {"vacuum_step_hafnia_less_silica_eV": -2.122, "slab_gap_eV": 2.863, "highest_filled_state_shares": {"O": 0.84, "Si": 0.02, "Hf": 0.01, "Po": 0.13}, "lowest_empty_state_shares": {"O": 0.46, "Si": 0.01, "Hf": 0.01, "Po": 0.52}, "threshold_shift_V": 0.077, "largest_force_left_eV_per_angstrom": 0.274, "dopants": {"Po": {"effective_coordination_number": 4.42, "oxygen_bond_angstrom": 2.151, "share_of_its_oxygens_on_Si": 0.32, "share_of_its_oxygens_on_Hf": 0.5}}, "Si_O_Si_bridges": 41, "oxygens_on_one_Si": 15, "O_O_bonds": 0}, "structure_from_the_learned_potentials": {"cell_angstrom": [10.5, 10.5, 31.0], "elements": "O O O O Si O O Si O O O Si O O Si O O Si O O O O O O O O O O Si O Si O Si O O Si O Si O O O O Si O Si O O Si O O Si Si Si O O Si O O O O O Si Si O Si Si O Si Si Si O O O O O O O O O O Hf Hf Hf Hf Hf O Hf O O Hf Hf O O O O O O O O Hf O O O Hf Hf O Hf O O Hf Hf O Hf O O Hf O O O O O O Hf O O Hf Hf Hf O O Hf Hf Hf O Hf O O O O O O O O O O Po O Po O O O Po O O Po O O Po O Po Po O O O Po Po O O O O Po Po O O O O O O Po O", "tags": "010000101011000010001100101101100111011101101010101010001111111000110110212121212221211122121222221122121221111222212111122112112111222211111221111111111111111111111111111111111111", "positions_angstrom": [[1.927, 1.31, 7.548], [3.261, 10.5, 14.037], [3.949, 4.829, 5.777], [0.362, 1.265, 5.427], [1.901, 1.433, 5.915], [4.692, 8.739, 5.293], [6.394, 7.396, 11.688], [2.369, 4.428, 5.907], [7.24, 2.611, 12.723], [0.579, 6.617, 7.351], [0.95, 3.934, 11.734], [1.672, 2.74, 12.548], [9.398, 4.539, 7.128], [5.057, 4.369, 7.978], [8.849, 8.543, 5.973], [2.846, 0.21, 5.401], [2.67, 9.506, 11.598], [0.757, 1.27, 8.665], [10.086, 7.746, 5.251], [2.122, 8.178, 5.772], [6.937, 8.768, 14.137], [8.938, 3.735, 11.038], [7.41, 8.107, 5.34], [7.438, 3.297, 8.353], [5.626, 2.719, 10.142], [5.612, 6.641, 6.586], [5.009, 7.87, 9.437], [10.233, 7.727, 12.683], [5.364, 5.053, 6.547], [2.006, 1.496, 11.579], [6.592, 8.703, 15.704], [6.166, 9.104, 7.411], [8.04, 3.655, 6.876], [2.284, 7.979, 13.647], [0.109, 5.094, 9.462], [8.528, 8.473, 9.078], [9.86, 1.13, 7.86], [1.494, 0.024, 11.169], [0.34, 9.381, 14.7], [0.448, 2.557, 9.588], [2.357, 2.89, 5.354], [7.875, 9.935, 9.237], [6.189, 6.954, 10.137], [6.804, 4.389, 6.066], [6.598, 1.206, 16.614], [1.598, 4.3, 7.362], [3.062, 3.302, 13.129], [5.981, 8.136, 6.103], [4.743, 8.493, 13.055], [1.528, 5.65, 5.152], [3.287, 9.144, 13.074], [9.491, 1.085, 6.273], [6.082, 3.911, 9.168], [8.904, 10.156, 5.821], [3.611, 9.394, 7.599], [0.962, 7.053, 5.834], [9.633, 6.439, 17.727], [9.736, 8.349, 10.162], [7.55, 7.23, 9.359], [1.202, 0.026, 9.584], [4.606, 0.494, 20.071], [6.398, 8.846, 12.58], [0.691, 7.921, 13.983], [8.875, 8.168, 7.547], [4.966, 9.235, 8.49], [0.256, 5.11, 7.866], [6.14, 5.305, 10.078], [10.432, 3.828, 10.468], [3.306, 9.262, 5.999], [9.59, 8.866, 11.702], [5.172, 0.098, 9.344], [8.444, 2.309, 6.053], [2.561, 6.543, 25.786], [7.116, 1.898, 15.224], [2.556, 1.294, 25.789], [2.528, 0.218, 21.897], [6.058, 8.984, 25.844], [2.537, 7.964, 22.288], [4.306, 1.334, 23.834], [2.694, 2.764, 21.695], [9.559, 5.172, 24.314], [4.309, 2.587, 25.418], [0.81, 7.836, 25.416], [9.64, 4.326, 20.483], [7.807, 7.836, 25.416], [4.759, 3.619, 15.166], [0.901, 6.973, 21.774], [4.19, 5.373, 16.658], [7.808, 1.336, 23.834], [0.809, 2.586, 25.417], [0.787, 1.745, 21.702], [2.559, 8.984, 25.848], [7.802, 1.275, 17.709], [0.81, 4.058, 24.028], [0.805, 1.335, 23.832], [2.559, 3.735, 25.846], [9.557, 6.54, 25.786], [7.806, 6.586, 23.831], [6.277, 6.041, 18.196], [4.148, 7.011, 21.761], [6.057, 6.543, 25.786], [9.559, 3.732, 25.84], [2.584, 5.422, 22.138], [2.561, 10.422, 24.319], [9.562, 9.504, 20.559], [6.058, 1.294, 25.789], [6.058, 5.172, 24.315], [6.043, 0.269, 22.225], [9.501, 5.466, 22.203], [7.848, 6.882, 21.763], [4.337, 1.574, 21.698], [7.808, 9.309, 24.028], [6.059, 10.423, 24.319], [9.559, 8.98, 25.84], [6.059, 3.734, 25.843], [7.824, 1.649, 21.713], [4.306, 6.584, 23.829], [7.846, 8.281, 20.271], [10.052, 1.722, 16.009], [7.939, 3.095, 20.131], [6.165, 5.444, 22.036], [4.308, 4.057, 24.029], [4.308, 7.834, 25.416], [5.87, 10.353, 11.974], [4.089, 5.858, 20.048], [7.809, 2.587, 25.417], [7.889, 7.363, 18.4], [6.04, 9.499, 20.43], [4.309, 9.307, 24.03], [2.22, 4.44, 18.193], [2.484, 4.353, 20.293], [3.917, 3.368, 17.276], [9.56, 10.422, 24.317], [0.812, 9.308, 24.03], [2.559, 5.172, 24.316], [7.808, 4.059, 24.027], [6.068, 8.574, 18.573], [7.804, 0.259, 20.302], [9.555, 2.812, 21.964], [8.117, 5.783, 20.027], [0.477, 0.533, 20.112], [9.559, 1.29, 25.789], [0.808, 6.583, 23.832], [0.786, 5.65, 20.24], [0.969, 8.51, 20.312], [6.119, 4.325, 20.178], [4.038, 8.502, 20.25], [1.69, 0.705, 15.377], [1.496, 10.058, 17.266], [5.264, 7.706, 15.958], [9.696, 3.873, 18.129], [8.891, 1.899, 14.085], [9.38, 9.07, 18.542], [2.518, 2.244, 16.535], [0.122, 8.471, 16.91], [0.781, 3.126, 20.176], [5.382, 2.028, 17.232], [7.695, 4.67, 12.649], [0.39, 6.801, 15.101], [9.71, 1.831, 18.017], [4.907, 5.751, 14.623], [5.988, 8.001, 21.852], [4.163, 3.307, 19.399], [6.189, 10.188, 16.241], [4.968, 2.542, 13.422], [2.475, 9.886, 19.913], [7.837, 8.095, 16.514], [5.957, 2.786, 21.655], [9.56, 0.285, 22.223], [0.743, 2.177, 13.767], [6.781, 0.816, 10.379], [0.687, 5.288, 16.972], [1.64, 7.09, 17.509], [0.064, 10.183, 11.884], [6.871, 5.664, 14.573], [9.021, 3.899, 14.119], [5.44, 4.409, 12.738], [8.069, 9.277, 12.033], [4.571, 7.115, 17.978], [9.608, 8.012, 21.982]]}, "structure_after_r2SCAN": {"cell_angstrom": [10.5, 10.5, 31.0], "elements": "O O O O Si O O Si O O O Si O O Si O O Si O O O O O O O O O O Si O Si O Si O O Si O Si O O O O Si O Si O O Si O O Si Si Si O O Si O O O O O Si Si O Si Si O Si Si Si O O O O O O O O O O Hf Hf Hf Hf Hf O Hf O O Hf Hf O O O O O O O O Hf O O O Hf Hf O Hf O O Hf Hf O Hf O O Hf O O O O O O Hf O O Hf Hf Hf O O Hf Hf Hf O Hf O O O O O O O O O O Po O Po O O O Po O O Po O O Po O Po Po O O O Po Po O O O O Po Po O O O O O O Po O", "tags": "010000101011000010001100101101100111011101101010101010001111111000110110212121212221211122121222221122121221111222212111122112112111222211111221111111111111111111111111111111111111", "positions_angstrom": [[1.927, 1.31, 7.548], [3.183, 10.404, 14.118], [3.949, 4.829, 5.777], [0.362, 1.265, 5.427], [1.901, 1.433, 5.915], [4.692, 8.739, 5.293], [6.366, 7.352, 11.694], [2.369, 4.428, 5.907], [7.096, 2.487, 12.665], [0.579, 6.617, 7.351], [0.862, 3.903, 11.763], [1.516, 2.708, 12.623], [9.398, 4.539, 7.128], [5.057, 4.369, 7.978], [8.849, 8.543, 5.973], [2.846, 0.21, 5.401], [2.675, 9.488, 11.643], [0.757, 1.27, 8.665], [10.086, 7.746, 5.251], [2.122, 8.178, 5.772], [6.974, 8.604, 14.146], [8.89, 3.645, 11.028], [7.41, 8.107, 5.34], [7.438, 3.297, 8.353], [5.628, 2.713, 10.145], [5.612, 6.641, 6.586], [5.02, 7.868, 9.436], [10.281, 7.613, 12.626], [5.364, 5.053, 6.547], [1.995, 1.473, 11.686], [6.666, 8.443, 15.71], [6.166, 9.104, 7.411], [8.04, 3.655, 6.876], [2.307, 7.863, 13.643], [0.076, 5.076, 9.466], [8.536, 8.465, 9.078], [9.86, 1.13, 7.86], [1.498, 0.008, 11.206], [0.322, 9.199, 14.701], [0.456, 2.544, 9.603], [2.357, 2.89, 5.354], [7.892, 9.925, 9.289], [6.187, 6.936, 10.132], [6.804, 4.389, 6.066], [6.42, 0.999, 16.527], [1.598, 4.3, 7.362], [2.856, 3.285, 13.321], [5.981, 8.136, 6.103], [4.753, 8.481, 13.105], [1.528, 5.65, 5.152], [3.278, 9.082, 13.118], [9.491, 1.085, 6.273], [6.079, 3.898, 9.162], [8.904, 10.156, 5.821], [3.611, 9.394, 7.599], [0.962, 7.053, 5.834], [9.719, 6.204, 17.802], [9.761, 8.328, 10.144], [7.561, 7.223, 9.38], [1.216, 0.048, 9.621], [4.707, 0.232, 20.081], [6.425, 8.784, 12.595], [0.703, 7.769, 13.955], [8.875, 8.168, 7.547], [4.966, 9.235, 8.49], [0.256, 5.11, 7.866], [6.155, 5.288, 10.078], [10.386, 3.801, 10.458], [3.306, 9.262, 5.999], [9.62, 8.788, 11.698], [5.152, 0.089, 9.359], [8.444, 2.309, 6.053], [2.677, 6.259, 25.776], [6.941, 1.633, 15.117], [2.673, 1.01, 25.778], [2.634, -0.053, 21.913], [6.174, 8.699, 25.834], [2.652, 7.705, 22.24], [4.422, 1.049, 23.824], [2.856, 2.488, 21.627], [9.675, 4.888, 24.304], [4.425, 2.303, 25.408], [0.926, 7.551, 25.406], [9.758, 4.058, 20.474], [7.924, 7.552, 25.406], [4.761, 3.475, 15.094], [0.999, 6.712, 21.768], [4.213, 5.196, 16.631], [7.924, 1.052, 23.823], [0.925, 2.301, 25.407], [0.906, 1.488, 21.688], [2.675, 8.7, 25.838], [7.44, 1.516, 17.714], [0.926, 3.773, 24.018], [0.921, 1.051, 23.822], [2.675, 3.451, 25.836], [9.674, 6.256, 25.776], [7.922, 6.302, 23.821], [6.358, 5.757, 18.194], [4.276, 6.739, 21.759], [6.173, 6.258, 25.776], [9.675, 3.447, 25.829], [2.71, 5.155, 22.106], [2.677, 10.138, 24.309], [9.686, 9.252, 20.528], [6.174, 1.01, 25.778], [6.175, 4.888, 24.305], [6.189, -0.01, 22.207], [9.61, 5.201, 22.188], [7.956, 6.618, 21.762], [4.478, 1.301, 21.721], [7.924, 9.025, 24.018], [6.175, 10.138, 24.308], [9.675, 8.696, 25.829], [6.175, 3.45, 25.833], [7.936, 1.393, 21.7], [4.423, 6.3, 23.819], [7.971, 8.029, 20.267], [9.766, 1.339, 16.013], [8.071, 2.83, 20.12], [6.254, 5.179, 22.005], [4.424, 3.773, 24.019], [4.424, 7.55, 25.406], [5.946, 10.307, 11.995], [4.254, 5.614, 20.021], [7.925, 2.303, 25.407], [7.972, 7.103, 18.392], [6.159, 9.239, 20.42], [4.425, 9.023, 24.019], [2.254, 4.304, 18.184], [2.6, 4.1, 20.253], [3.846, 3.179, 17.161], [9.676, 10.138, 24.306], [0.929, 9.024, 24.02], [2.675, 4.888, 24.306], [7.924, 3.774, 24.017], [6.163, 8.28, 18.585], [7.923, 0.041, 20.237], [9.676, 2.545, 21.965], [8.181, 5.506, 20.033], [0.598, 0.296, 20.096], [9.675, 1.006, 25.779], [0.924, 6.299, 23.822], [0.888, 5.411, 20.227], [1.063, 8.244, 20.277], [6.233, 4.088, 20.118], [4.159, 8.241, 20.239], [1.564, 0.609, 15.37], [1.536, 9.892, 17.167], [5.311, 7.49, 15.971], [9.763, 3.58, 18.13], [8.733, 1.73, 14.046], [9.451, 8.912, 18.483], [2.268, 2.256, 16.435], [0.182, 8.283, 16.85], [0.911, 2.891, 20.195], [4.999, 1.569, 16.961], [7.591, 4.508, 12.616], [0.421, 6.63, 15.061], [9.418, 1.59, 18.026], [4.843, 5.642, 14.6], [6.11, 7.744, 21.847], [4.262, 3.14, 19.237], [6.347, 9.9, 16.344], [4.772, 2.511, 13.304], [2.592, 9.603, 19.968], [7.908, 7.77, 16.485], [6.059, 2.525, 21.604], [9.655, 0.011, 22.197], [0.537, 2.079, 13.761], [6.758, 0.795, 10.362], [0.738, 5.112, 16.983], [1.722, 6.921, 17.446], [0.073, 10.123, 11.914], [6.789, 5.505, 14.52], [8.854, 3.716, 14.136], [5.281, 4.341, 12.661], [8.11, 9.172, 12.073], [4.653, 6.848, 18.003], [9.716, 7.754, 21.969]]}, "run_times": ["melt and quench of 2 cells with the learned potential PET-MAD, 64 runs (180 atoms): 2,282 to 5,614 s each on 4 vCPUs (AMD EPYC, Intel Xeon).", "r²SCAN relaxation, 125 runs (180 atoms): 620 to 2,383 s each on 16 vCPUs (AMD EPYC, Intel Xeon).", "HSE06 single point, 4 runs (180 atoms): 995 to 1,113 s each on 16 vCPUs (AMD EPYC)."]}